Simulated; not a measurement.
{"formula": "LiV3O8", "space_group": "P2_1/m", "property": "the optical frequencies, with the atoms that move in each", "method": {"name": "lattice dynamics at Γ, starting from the crystal as relaxed in r²SCAN+rVV10", "program": "our DFT code", "run_in": "r²SCAN+rVV10", "as_run": ["Our DFT code calculated the vibrations at Γ from displacements in r²SCAN+rVV10, for the relaxed crystal."], "in_general": "The harmonic frequencies at the zone centre of the primitive cell are calculated in the ground state's own method and magnetic order, for a metal or an insulator. They leave out the longitudinal shift, anharmonicity and the rest of the zone, so they can't show that a crystal is stable. Against 15 or more crystals' measurements, r²SCAN's and HSE06's highest frequency was typically 2 or 3% off, more if soft. Our DFT code gives the force constants, or VASP the forces on displaced atoms, from which our own scripts take them. The scripts impose the crystal's symmetry and the acoustic sum rule, and find the modes."}, "notes": ["Our DFT code calculated the vibrations at Γ from displacements in r²SCAN+rVV10, for the relaxed crystal."], "values": {"lowest_optical_vibration_at_Γ_in_cm⁻¹": 45, "highest_vibration_at_Γ_without_the_longitudinal_shift_in_cm⁻¹": 1065}, "structure": {"cell": {"a": 6.586, "b": 3.539, "c": 11.67, "beta": 104.42}, "sites": [["Li", "2e", 0.1863, 0.25, 0.1809], ["V", "2e", 0.6986, 0.25, 0.0384], ["V", "2e", 0.7304, 0.25, 0.3064], ["V", "2e", 0.8648, 0.25, 0.5804], ["O", "2e", 0.0548, 0.25, 0.4292], ["O", "2e", 0.1797, 0.25, 0.676], ["O", "2e", 0.3916, 0.25, 0.9579], ["O", "2e", 0.5033, 0.25, 0.2168], ["O", "2e", 0.6633, 0.25, 0.4493], ["O", "2e", 0.7554, 0.25, 0.6881], ["O", "2e", 0.826, 0.25, 0.9373], ["O", "2e", 0.8791, 0.25, 0.1737]], "relaxed_in": "r²SCAN+rVV10", "starting_structure": "a calculated one from the Materials Project"}, "notes_on_the_results": {"notes": ["Optical vibrations at Γ in cm⁻¹, each with the element that has the largest share of its kinetic energy: 45 (88% Li), 45 (89% Li), 74 (72% V), 79 (55% O), 86 (65% V), 87 (51% V), 109 (72% V), 123 (63% V), 148 (73% V), 152 (48% O), 158 (53% V), 179 (67% V), 196 (35% V), 197 (65% Li), 201 (47% Li), 218 (88% O), 220 (51% O), 223 (62% O), 227 (57% O), 238 (69% O), 244 (84% O), 246 (84% O), 250 (92% O), 254 (70% O), 265 (81% O), 266 (66% O), 271 (80% O), 275 (68% O), 275 (88% O), 285 (71% O), 288 (79% O), 292 (80% O), 317 (82% O), 319 (92% O), 319 (92% O), 321 (71% O), 323 (88% O), 327 (78% O), 347 (61% O), 387 (59% O), 388 (75% O), 404 (47% O), 417 (62% Li), 457 (81% O), 472 (85% O), 476 (93% O), 488 (89% O), 491 (89% O), 517 (85% O), 518 (95% O), 530 (83% O), 535 (84% O), 549 (99% O), 575 (77% O), 601 (69% O), 639 (65% O), 642 (98% O), 678 (98% O), 723 (87% O), 730 (81% O), 749 (97% O), 811 (75% O), 833 (83% O), 980 (76% O), 994 (76% O), 1009 (75% O), 1015 (75% O), 1051 (74% O), 1065 (74% O). In a polar crystal these are the transverse frequencies.", "Each element's frequency in cm⁻¹, if one of its atoms moved in every primitive cell, all in step, with the other atoms held, as a root mean square over sites and directions: Li 273, V 419 and O 518. That leaves out the forces between an atom and its own copies, the nearest 3.5 Å away, so an atom that moved alone could be far faster. The root mean square of all the frequencies at Γ, with the three acoustic ones as zero, is 479 cm⁻¹."]}, "run_times": {"this_calculation": ["Our DFT code, r²SCAN+rVV10 finite-difference Γ-point phonons with their ground state (24 atoms, 60 k-points): 12 min on 16 vCPUs (Intel Xeon)."]}}